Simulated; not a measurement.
{"formula": "Rb3Na2TlBi2", "space_group": "P3m1", "property": "orbital make-up of the electronic states", "method": {"name": "r²SCAN+rVV10, with Löwdin's projections of the states", "program": "our DFT code", "known_error": "In our tests on 61 crystals, our DFT code and VASP agreed within 0.05 eV on a centre and 1 point on a share nine times in ten, but another choice of orbitals often changes a share by 10 to 60% of itself, and typically moves a centre by 0.1 eV, or by 0.3 for an early metal's d and 0.7 for a metal's p."}, "notes": ["Our DFT code projects the states on free atoms' orbitals, made orthogonal by Löwdin's method, and our own script averages over energy, so counts and shares are approximate.", "A shell's centre is the mean energy of the middle 80% of its filled states, over all its element's atoms, and its marks are the means around their 10% and 90% points. Its count includes its share of the bonds, so a formally empty shell has one too.", "Energies are from the valence-band top, and states are counted down to −17 eV. A shell may have gaps between its marks, so its centre is a mean and needn't be a level. Weight in a distant band can pull a mark far out, and the centre too.", "The shares of the highest filled and the lowest empty state are means over any states that are degenerate with them. Those within 0.3 eV can differ, since a flatter band nearby can outweigh that state.", "The rest of the states lies in shells that aren't named, such as most elements' outer s, or in no orbital, as between the atoms. Most metals' empty p shells aren't projected on, so their neighbours' counts and shares take in part of that weight.", "These states are calculated without spin–orbit coupling, which would split Bi 6p, Rb 4p and Tl 6p, and could mix or swap the make-up of the band edges.", "The remaining notes are on the crystal's structure and ground state.", "The ground state's two gaps alone don't show whether spin–orbit coupling has inverted the bands.", "Without spin–orbit coupling, the gap in r²SCAN+rVV10 of a compound of Pb, Bi or Po can be far wider than the real one, as it is in PbTe and Bi₂Te₃.", "With spin–orbit coupling a gap in r²SCAN+rVV10 is usually too narrow, unless the bands are inverted, so it needn't be nearer the real one than the gap without."], "structure": {"cell": {"a": 5.643, "c": 11.551}, "sites": [["Rb", "1a", 0, 0, 0], ["Rb", "1a", 0, 0, 0.3346], ["Rb", "1b", "1/3", "2/3", 0.5161], ["Na", "1c", "2/3", "1/3", 0.1638], ["Na", "1c", "2/3", "1/3", 0.7201], ["Tl", "1b", "1/3", "2/3", 0.8326], ["Bi", "1a", 0, 0, 0.6819], ["Bi", "1b", "1/3", "2/3", 0.1699]], "relaxed_in": "r²SCAN+rVV10", "starting_structure": "a calculated one from the Open Quantum Materials Database"}, "values": {"filled_shells": {"Rb 4p": {"electrons_per_atom": 6.0, "centre_eV": -12.37, "lower_mark_eV": -12.7, "upper_mark_eV": -11.9}, "Tl 6s": {"electrons_per_atom": 1.9, "centre_eV": -6.14, "lower_mark_eV": -6.3, "upper_mark_eV": -3.0}, "Tl 6p": {"electrons_per_atom": 1.5, "centre_eV": null, "lower_mark_eV": null, "upper_mark_eV": -0.8}, "Bi 6s": {"electrons_per_atom": 1.8, "centre_eV": -9.62, "lower_mark_eV": -10.0, "upper_mark_eV": -9.0}, "Bi 6p": {"electrons_per_atom": 4.4, "centre_eV": -0.93, "lower_mark_eV": -1.9, "upper_mark_eV": -0.3}}, "shares_within_0.3_eV_of_the_valence_band_top_percent": {"Bi 6p": 81, "Tl 6s": 6, "Tl 6p": 1, "the rest": 11}, "shares_within_0.3_eV_of_the_conduction_band_bottom_percent": {"Tl 6p": 40, "Bi 6p": 19, "Bi 6s": 6, "Tl 6s": 1, "the rest": 34}, "shares_of_the_highest_filled_state_percent": {"Bi 6p": 88, "Tl 6s": 6, "the rest": 5}, "shares_of_the_lowest_empty_state_percent": {"Tl 6p": 28, "Bi 6p": 20, "Bi 6s": 12, "the rest": 39}}, "ground_state": {"method": "r²SCAN+rVV10", "program": "our DFT code", "energy_above_hull_meV_per_atom": 45, "magnetic_order": "none"}, "notes_on_the_results": {"notes": ["Part of Tl 6p lies far down, among the s bands, which pull its lower mark down to −6.4 eV, and can pull its centre too, which comes out at −1.51 eV, so neither is given as a value.", "The highest energy at which Rb 4p holds most of the states is −11.89 eV, and the next band begins 1.75 eV above that."]}, "run_times": {"this_property": ["Our DFT code, r²SCAN+rVV10 single point with density of states (8 atoms, 108 k-points, 720-point k-mesh for the density of states): 22 s on 16 vCPUs (Intel Xeon)."]}}